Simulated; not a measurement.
{"formula": "BaPdSnGe2", "space_group": "I4mm", "property": "orbital make-up of the electronic states", "method": {"name": "r²SCAN, with Löwdin's projections of the states", "program": "our DFT code", "known_error": "In our tests on 61 crystals, our DFT code and VASP agreed within 0.05 eV on a centre and 1 point on a share nine times in ten, but another choice of orbitals often changes a share by 10 to 60% of itself, and typically moves a centre by 0.1 eV, or by 0.3 for an early metal's d and 0.7 for a metal's p."}, "notes": ["Our DFT code projects the states on free atoms' orbitals, made orthogonal by Löwdin's method, and our own script averages over energy, so counts and shares are approximate.", "A shell's centre is the mean energy of the middle 80% of its filled states, over all its element's atoms, and its marks are the means around their 10% and 90% points. Its count includes its share of the bonds, so a formally empty shell has one too.", "Energies are from the Fermi level, and states are counted down to −12 eV, or −17 for Ba 5p, Sn 5s, Sn 5p, Ge 4s and Ge 4p. A shell may have gaps between its marks, so its centre is a mean and needn't be a level. Weight in a distant band can pull a mark far out, and the centre too.", "Densities of states are of both spins, and are converged to about 5%, except beside narrow peaks and in dips. Those at the Fermi level are averaged over about 0.1 eV, so beside a steep edge they take in its tail.", "The rest of the states lies in shells that aren't named, such as most elements' outer s, or in no orbital, as between the atoms. Most metals' empty p shells aren't projected on, so their neighbours' counts and shares take in part of that weight.", "The empty d shell of Ba is projected on for the shares, and not for the counts.", "The d shell of Ba is wide enough to take in part of the neighbours' states, so its weight at the Fermi level can be too high.", "These states are calculated without spin–orbit coupling, which would split Ba 5p and Sn 5p."], "structure": {"cell": {"a": 4.731, "c": 10.586}, "sites": [["Ba", "2a", 0, 0, 0], ["Pd", "2a", 0, 0, 0.3473], ["Sn", "2a", 0, 0, 0.6059], ["Ge", "4b", 0, 0.5, 0.2559]], "relaxed_in": "r²SCAN", "starting_structure": "a calculated one from the Open Quantum Materials Database"}, "values": {"filled_shells": {"Ba 5p": {"electrons_per_atom": 6.0, "centre_eV": -13.6, "lower_mark_eV": -13.8, "upper_mark_eV": -12.5}, "Pd 4d": {"electrons_per_atom": 9.3, "centre_eV": -3.41, "lower_mark_eV": -4.6, "upper_mark_eV": -1.9}, "Sn 5s": {"electrons_per_atom": 1.5, "centre_eV": -7.27, "lower_mark_eV": -10.4, "upper_mark_eV": -3.2}, "Sn 5p": {"electrons_per_atom": 2.8, "centre_eV": -3.02, "lower_mark_eV": -8.9, "upper_mark_eV": -0.7}, "Ge 4s": {"electrons_per_atom": 1.6, "centre_eV": -8.12, "lower_mark_eV": -10.4, "upper_mark_eV": -2.5}, "Ge 4p": {"electrons_per_atom": 2.9, "centre_eV": -2.83, "lower_mark_eV": -7.1, "upper_mark_eV": -0.6}}, "states_at_the_fermi_level_per_eV_per_atom": 0.35, "mean_states_per_eV_per_atom_in_ranges_from_the_fermi_level": {"−1.5 to 0 eV": 0.47, "−0.3 to 0 eV": 0.38, "0 to 0.3 eV": 0.37, "0 to 1.5 eV": 0.27}, "shares_at_the_fermi_level_percent": {"Ge 4p": 46, "Sn 5p": 15, "Ba 5d": 13, "Pd 4d": 12, "Ge 4s": 6, "Sn 5s": 2, "the rest": 5}, "states_at_the_fermi_level_per_eV_per_atom_of_its_element": {"Ba 5d": 0.22, "Pd 4d": 0.21, "Sn 5s": 0.034, "Sn 5p": 0.27, "Ge 4s": 0.052, "Ge 4p": 0.4}}, "ground_state": {"method": "r²SCAN", "program": "our DFT code", "energy_above_hull_meV_per_atom": 21, "magnetic_order": "none"}, "notes_on_the_results": {"notes": ["Within 1.5 eV of the Fermi level the density of states, per eV and atom and averaged over about 0.1 eV, is highest (0.64) at −1.00 eV. Within 1.5 eV of the Fermi level it is lowest (0.15) at +1.00 eV."]}, "run_times": {"this_property": ["Our DFT code, r²SCAN single point with density of states, 2 runs (5 atoms, 8×8×8 k-mesh, 15×15×15 k-mesh for the density of states): 57 to 65 s each on 4 vCPUs (AMD EPYC).", "Of these, the runs added for the analysis of the shells (methods run: r²SCAN) used 4.3 vCPU-minutes.", "Of these, the runs added for the analysis of the Fermi level (methods run: r²SCAN) used 3.8 vCPU-minutes.", "A calculation may also rest on runs that weren't added for it."]}}